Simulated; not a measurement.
{"formula": "C9H16O3", "space_group": "P2_1", "property": "relaxed structure and formation energy", "method": {"name": "r²SCAN+rVV10", "program": "dft", "known_error": "On molecular and organic crystals with hydrogen in our tests, none with a Hubbard U, it put 14 formation energies 0.1 eV per atom below their measured enthalpies, and made volumes 5% too small, on average. Its competing phases and elements may have used any of our builds. Put on one zero, their energies agreed within 0.13 meV per atom in nine of ten, but about one magnetic run in fifty ended in another state."}, "notes": ["The hull is built from a list of measured and predicted phases of these elements, in the same method. Most of those were relaxed by a learned potential and then loosely by DFT, which in a few left the potential's cell as it was.", "The formation energy leaves out zero-point energy, which matters with so much hydrogen.", "The cohesive energy is relative to free atoms, and not to free molecules.", "An organic compound can lie far above the hull and still keep, since its bonds change only over high barriers.", "The groups are judged by their atoms' distances, and leave out bonds to metals.", "A label such as C1 counts that element's sites, in the structure's order.", "The formation energy is relative to graphite, H₂ molecules and O₂ molecules.", "Our list of phases has no other structure of this formula, so none was compared.", "In a crystal of molecules, the gap in r²SCAN+rVV10 was typically 35 to 45% narrower than by G₀W₀ in our tests."], "structure": {"cell": {"a": 4.633, "b": 11.45, "c": 8.56, "beta": 101.23}, "sites": [["C", "2a", 0.0754, 0, 0.163], ["C", "2a", 0.0789, 0.4388, 0.7182], ["C", "2a", 0.0701, 0.6032, 0.1035], ["C", "2a", 0.0956, 0.4892, 0.012], ["C", "2a", 0.1509, 0.128, 0.2031], ["C", "2a", 0.2089, 0.6948, 0.0162], ["C", "2a", 0.211, 0.5974, 0.2784], ["C", "2a", 0.2422, 0.1578, 0.3776], ["C", "2a", 0.3535, 0.2827, 0.4047], ["H", "2a", 0.0013, 0.4182, 0.0717], ["H", "2a", 0.067, 0.9321, 0.3981], ["H", "2a", 0.0572, 0.1427, 0.4374], ["H", "2a", 0.0944, 0.534, 0.3386], ["H", "2a", 0.1646, 0.123, 0.9096], ["H", "2a", 0.1444, 0.3504, 0.7576], ["H", "2a", 0.1815, 0.3445, 0.3541], ["H", "2a", 0.2015, 0.6822, 0.3351], ["H", "2a", 0.2867, 0.957, 0.1671], ["H", "2a", 0.2774, 0.485, 0.7027], ["H", "2a", 0.3271, 0.155, 0.1423], ["H", "2a", 0.4147, 0.096, 0.4293], ["H", "2a", 0.4195, 0.3017, 0.5316], ["H", "2a", 0.4409, 0.571, 0.2937], ["H", "2a", 0.4427, 0.3908, -0.0019], ["H", "2a", 0.542, 0.2979, 0.3476], ["O", "2a", 0.1032, 0.7028, 0.86], ["O", "2a", 0.4026, 0.4713, 0.0241], ["O", "2a", 0.4151, 0.7568, 0.0762]], "relaxed_in": "r²SCAN+rVV10", "before_relaxation": {"source": "a measured one from the Crystallography Open Database", "space_group": "P2_1", "cell": {"a": 4.73, "b": 11.618, "c": 8.805, "beta": 101.32}, "sites": [["C", "2a", 0.0628, 0, 0.1629], ["C", "2a", 0.0833, 0.437, 0.7213], ["C", "2a", 0.0862, 0.6008, 0.0972], ["C", "2a", 0.1042, 0.4898, 0.0083], ["C", "2a", 0.1363, 0.1254, 0.2046], ["C", "2a", 0.217, 0.6922, 0.0111], ["C", "2a", 0.2217, 0.5957, 0.2674], ["C", "2a", 0.2269, 0.1551, 0.3739], ["C", "2a", 0.3337, 0.2776, 0.4013], ["H", "2a", 0.0228, 0.4249, 0.0609], ["H", "2a", 0.0507, 0.9314, 0.3786], ["H", "2a", 0.0609, 0.1435, 0.4254], ["H", "2a", 0.1209, 0.5383, 0.3186], ["H", "2a", 0.1225, 0.1198, 0.9114], ["H", "2a", 0.1387, 0.3595, 0.7601], ["H", "2a", 0.1785, 0.3311, 0.3582], ["H", "2a", 0.2068, 0.6713, 0.3145], ["H", "2a", 0.2515, 0.9601, 0.1666], ["H", "2a", 0.2556, 0.4796, 0.7081], ["H", "2a", 0.2975, 0.1481, 0.1524], ["H", "2a", 0.3819, 0.1018, 0.4222], ["H", "2a", 0.3936, 0.2912, 0.5129], ["H", "2a", 0.4252, 0.5742, 0.2794], ["H", "2a", 0.44, 0.4028, 0.0035], ["H", "2a", 0.4982, 0.2898, 0.3507], ["O", "2a", 0.1131, 0.6986, 0.8588], ["O", "2a", 0.4081, 0.4725, 0.019], ["O", "2a", 0.4141, 0.7544, 0.0705]]}}, "values": {"formation_energy_eV_per_atom": -0.345, "energy_above_hull_meV_per_atom": 113, "cohesive_energy_eV_per_atom": 4.46, "band_gap_eV": 5.14, "gap_is_direct": false, "least_direct_gap_eV": 5.15, "density_g_per_cm3": 1.28, "volume_Å3_per_atom": 7.95, "magnetic_order": "none", "covalent_groups_of_non_metals_per_formula_unit": {"C9H16O3": 1}, "dimensions_of_bonding": 0, "is_polar": true, "nearest_neighbours_Å": {"H–O": 0.98, "C–H": 1.09, "C–O": 1.22}, "neighbours": {"C1 and C3": "1 H at 1.09 Å and 3 C at 1.50 to 1.56 Å", "C2, C7 and C9": "3 H at 1.09 Å and 1 C at 1.51 to 1.52 Å", "C4 and C5": "1 H at 1.09 to 1.10 Å, 1 O at 1.42 to 1.47 Å and 2 C at 1.51 to 1.56 Å", "C6": "2 O at 1.22 and 1.33 Å (119° apart) and 1 C at 1.50 Å", "C8": "2 H at 1.09 Å (107° apart) and 2 C at 1.51 and 1.52 Å (C–C–C 113°)", "H1, H2, H3, H4, H5, H6, H7, H8, H9, H10, H11, H12, H13, H14 and H16": "1 C at 1.09 to 1.10 Å", "H15": "1 O at 0.98 Å, facing 1 O at 1.83 Å (O–H···O 166°)", "O1": "2 C at 1.33 and 1.47 Å (116° apart)", "O2": "1 H at 0.98 Å and 1 C at 1.42 Å", "O3": "1 C at 1.22 Å"}, "lowest_mixture_of_other_formulas": [{"formula": "CH4", "space_group": "I-43m", "share_of_atoms": 0.446, "formation_energy_eV_per_atom": -0.258, "structure_is_from": "the Materials Project"}, {"formula": "H2O", "space_group": "R-3", "share_of_atoms": 0.321, "formation_energy_eV_per_atom": -1.067, "structure_is_from": "the Materials Project"}, {"formula": "C", "share_of_atoms": 0.232}], "energy_above_that_mixture_meV_per_atom": 113}, "measured": ["Measured at 140 K: a = 4.730 Å, b = 11.618 Å, c = 8.805 Å and β = 101.32° (Journal of Organic Chemistry, 2011; COD 4026008). The relaxed volume is 6.1% smaller. In the measured cell, the relaxed fractional coordinates put every atom but H within 0.12 Å of its measured place, and every H within 0.25 Å. A measured place of H is often rough, above all where it was found with X-rays, which hardly see H and put it too near the atom that it is bonded to."], "notes_on_the_results": {"notes": ["DFT reaches this structure both by itself and after a learned potential has taken the relaxation's first steps. No distortion of lower symmetry was looked for, except any that an order of spins or orbitals brings, so the crystal may be unstable against one.", "Its volume ends 6% smaller than in the measured structure from which it began. The calculation leaves out thermal and zero-point expansion.", "The strongest bonds, judged by their lengths, form separate C₉H₁₆O₃ groups, and the shortest contact between those is H–O at 1.83 Å. Between atoms other than H it is O–O at 2.79 Å.", "No moments survive from a start with parallel spins.", "The band gap is indirect, from a point near k = (0.31, 0, 0.12) to Γ. The least direct gap lies at Γ. Here k is in the reciprocal axes of the conventional cell."]}, "run_times": {"relaxation_and_ground_state": ["The learned potential PET-MAD, first guess at the structure, which DFT may not use (56 atoms): 4.3 min on 4 vCPUs (AMD EPYC).", "r²SCAN+rVV10 single point, 2 runs (56 atoms, 20 k-points, spin-polarised): 15 to 17 s each on 16 vCPUs (AMD EPYC).", "r²SCAN+rVV10 relaxation, 3 runs (56 atoms): from 22 s (20 k-points, 11 steps) to 35 s (20 k-points, 13 steps) on 16 vCPUs (AMD EPYC), summing to 91 s.", "r²SCAN+rVV10 single point with band energies, 2 runs (56 atoms, 20 k-points): 17 s (bands at 28 k-points) and 27 s (bands at 79 k-points) on 16 vCPUs (AMD EPYC).", "Together these used 62 vCPU-minutes."]}}